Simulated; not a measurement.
{"formula": "Sm2SiO4Te", "space_group": "P2_1/c", "property": "refractive index and optical absorption", "method": {"name": "r²SCAN by independent particles, moved to HSE06's gap, without excitons, local fields, phonons or spin–orbit coupling", "program": "our DFT code", "known_error": "We have no test with 4f electrons held in the core, and in our tests on 54 other crystals with direct gaps over 1.2 eV, it missed the refractive index measured below the gap by 3% on average."}, "notes": ["If p, d or f levels of Te form a band edge, spin–orbit coupling mixes them, which can brighten a weak or forbidden transition, though not one that parity forbids, and can shrink the spread between polarisations. The 4f electrons of Sm are held in the core, so every transition from or to them is missing, and the real crystal can absorb light below these onsets.", "The onsets share the error of HSE06's gap. In our tests on six semiconductors with 4f electrons in the core, HSE06's gap was narrower than the measured one, mostly an edge of absorption, by 0.35 eV on average and by up to 0.6.", "Coordinates of k are in the reciprocal axes of the conventional cell.", "The remaining notes are on the crystal's structure and ground state.", "A real form can lie above another if it is made at high pressure or temperature. DFT can also misrank two forms, as r²SCAN puts rutile above anatase, and hcp Co above bcc.", "Sm is calculated as trivalent, with its 4f electrons held in the core, so their moment and levels are left out. Its PAW file is pslibrary's, regenerated with an added f projector that was set by agreement with VASP.", "Sm's empty 4f level may really lie below the conduction band, and narrow the gap.", "The gap in r²SCAN is usually too narrow, unless a real 4f level lies inside it.", "With spin–orbit coupling a gap in r²SCAN is usually too narrow, so it needn't be nearer the real one than the gap without.", "The ground state's values with spin–orbit coupling are our DFT code's without it, plus the changes that VASP finds in r²SCAN, since our DFT code can't add it with our PAW files that hold 4f electrons in the core."], "caution": "Some of these results are doubtful; see the notes after them.", "values": {"refractive_index_at_long_wavelengths": 2.26, "electronic_permittivity": 5.11, "refractive_index_at_589_nm": 2.39, "refractive_index_at_589_nm_by_polarisation": {"at 35° from c": 2.29, "at 40° from a": 2.35, "along b": 2.51}, "birefringence_at_long_wavelengths": 0.17, "birefringence_at_589_nm": 0.224, "abbe_number": null, "onset_of_direct_absorption_at_1_per_μm_eV": 3.24, "onset_above_band_gap_eV": 0.72, "onset_of_direct_absorption_at_10_per_μm_eV": 3.47, "direct_absorption_at_589_nm_per_μm": 0, "efficiency_of_an_ideal_solar_cell_0.5_μm_thick_by_direct_absorption_percent": 2.4}, "structure": {"cell": {"a": 9.789, "b": 6.361, "c": 8.643, "beta": 95.06}, "sites": [["Sm", "4e", 0.1056, 0.1525, 0.1946], ["Sm", "4e", 0.3446, 0.6963, 0.3354], ["Si", "4e", 0.1242, 0.6911, 0.0563], ["O", "4e", 0.0217, 0.1935, 0.9226], ["O", "4e", 0.1241, 0.6343, 0.8736], ["O", "4e", 0.1561, 0.5089, 0.1837], ["O", "4e", 0.2476, 0.6367, 0.5905], ["Te", "4e", 0.4083, 0.2147, 0.3816]], "relaxed_in": "r²SCAN", "starting_structure": "a measured one from the Crystallography Open Database"}, "ground_state": {"method": "r²SCAN", "program": "our DFT code", "energy_above_hull_meV_per_atom": 7, "magnetic_order_without_4f_moments": "none"}, "notes_on_the_results": {"notes": ["Every transition is moved up by 0.44 eV, which makes the least direct gap 2.51 eV, as in HSE06. That is also its band gap.", "The transition across r²SCAN's least direct gap, at the zone-boundary point k = (0.5, 0, 0), is forbidden or nearly so: its Kane energy 2|p|²/m is under 0.01 eV. The first transition at that point whose mean Kane energy is 1 eV or more lies 1.10 eV higher.", "Direct absorption that is under 1 per μm, but can still matter in a thick piece, begins at the least direct gap of 2.51 eV.", "Some polarisation reaches 1 per μm at 3.20 eV, and at 3.47 eV all of them do, a spread of 0.27 eV. The first polarisation lies at 26° from c and the last at 16° from a, 75° apart.", "Up to 10 eV, the mean ε₂, smoothed by 0.1 eV, has a peak of 6.4 at 5.4 eV.", "The mean index rises by 0.1127 from 656 to 486 nm, for an Abbe number of 12.3, which doesn't count, since the crystal absorbs at or near those wavelengths.", "Sunlight (AM1.5G) offers 6.1 mA/cm² above the band gap of 2.51 eV, of which a film 500 nm thick on a mirror, with no reflection at its front, absorbs 1.2. With only the radiative loss of a perfect absorber with that gap, a film's efficiency would be 2.4%.", "Spin–orbit coupling, which is left out, narrows the least direct gap by an estimated 0.14 eV, and may move the onsets by as much.", "The remaining notes are on the crystal's structure and ground state.", "The crystal lies 7 meV per atom above another structure of this formula, a measured one (COD 1527015) in space group Pbcm.", "The ground state's band edges weren't searched for again with spin–orbit coupling, so its gap with that may be too wide."]}, "run_times": {"this_property": ["Our DFT code, HSE06 single point with band energies (32 atoms, 18 k-points, bands at 3 k-points): 6.3 min on 16 vCPUs (AMD EPYC).", "Our DFT code, r²SCAN single point with independent-particle optics (32 atoms, 36 k-points, 18-point k-mesh for the optics, 280 bands, k·p interpolation between the k-points): 59 s on 16 vCPUs (AMD EPYC).", "Our DFT code, r²SCAN single point with independent-particle optics (32 atoms, 36 k-points, 1 k-point for the optics, 88 empty bands): 18 s on 16 vCPUs (AMD EPYC).", "Together these used 2.0 vCPU-hours."]}}